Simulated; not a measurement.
{"formula": "PrPdSb2", "space_group": "P4/nmm", "property": "Bader charges", "method": {"name": "r²SCAN+rVV10, with Bader's analysis of the density", "program": "our DFT code", "known_error": "In our tests on ten compounds of lanthanides with 4f in the core, our DFT code's charge on the lanthanide was 0.03 to 0.08 e higher than VASP's, and no other element's differed by more."}, "notes": ["Sites are numbered by element in the order of the structure's list, and are given only where an element's atoms differ by 0.05 e or more.", "A Bader charge is not an oxidation state: in a salt it's usually smaller, and in an alloy it also counts how the atoms share the space.", "Our own script averages the atoms' charges, and gives any maximum of the density on a bond between two like atoms of a non-metal or metalloid to those atoms.", "Electrons between the atoms, as in an electride, count as an atom's unless the density has a maximum there.", "The values leave out spin–orbit coupling.", "The remaining notes are on the crystal's structure and ground state.", "Pr is calculated as trivalent, with its 4f electrons held in the core, so their moment and levels are left out. Its PAW file is pslibrary's, regenerated with an added f projector that was set by agreement with VASP.", "The ground state's values with spin–orbit coupling are our DFT code's without it, plus the changes that VASP finds in r²SCAN, since our DFT code can't add it with our PAW files that hold 4f electrons in the core."], "values": {"mean_charges_e": {"Pr": 1.54, "Pd": -0.6, "Sb": -0.47}, "charges_of_unlike_sites_e": {"Sb1": -0.6, "Sb2": -0.34}, "mean_basin_volumes_Å3": {"Pr": 21.1, "Pd": 19.4, "Sb": 29.5}}, "structure": {"origin_choice": 2, "cell": {"a": 4.469, "c": 9.97}, "sites": [["Pr", "2c", 0.25, 0.25, 0.2493], ["Pd", "2a", 0.75, 0.25, 0], ["Sb", "2b", 0.75, 0.25, 0.5], ["Sb", "2c", 0.25, 0.25, 0.8515]], "relaxed_in": "r²SCAN+rVV10", "starting_structure": "a calculated one from the Materials Project"}, "ground_state": {"method": "r²SCAN+rVV10", "program": "our DFT code", "energy_above_hull_meV_per_atom": 0, "magnetic_order_without_4f_moments": "none"}, "run_times": {"this_property": ["Our DFT code, r²SCAN+rVV10 single point with Bader charges (8 atoms, 432 k-points): 31 s on 4 vCPUs (AMD EPYC)."]}}